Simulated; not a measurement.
{"formula": "WCoRu2", "space_group": "P4/mmm", "property": "Bader charges", "method": {"name": "r²SCAN, with Bader's analysis of the density", "program": "our DFT code", "known_error": "In our tests on over 100 crystals, our DFT code's and VASP's mean charges of an element differed by 0.01 e in the median, and by about 0.3 e at most, in perchlorates, where our DFT code's match a calculation with all the electrons."}, "notes": ["A Bader charge is not an oxidation state: in a salt it's usually smaller, and in an alloy it also counts how the atoms share the space.", "Our own script averages the atoms' charges, and gives any maximum of the density on a bond between two like atoms of a non-metal or metalloid to those atoms.", "Electrons between the atoms, as in an electride, count as an atom's unless the density has a maximum there.", "The values leave out spin–orbit coupling.", "The remaining notes are on the crystal's structure and ground state.", "r²SCAN puts the magnetic metals Cr, Fe and Co too low in energy beside many of their compounds, so one that has been made can seem unstable, most of all where that element is among its competing phases.", "r²SCAN can give a metal moments that are too large, or that the real one lacks, and can choose the wrong order."], "caution": "The crystal's structure or ground state is in some doubt; see the notes after the results.", "structure": {"cell": {"a": 3.78, "c": 3.721}, "sites": [["W", "1a", 0, 0, 0], ["Co", "1c", 0.5, 0.5, 0], ["Ru", "2e", 0, 0.5, 0.5]], "relaxed_in": "r²SCAN", "starting_structure": "a calculated one from the Alexandria database"}, "values": {"mean_charges_e": {"W": 0.87, "Co": -0.07, "Ru": -0.4}, "mean_basin_volumes_Å3": {"W": 13.3, "Co": 10.8, "Ru": 14.5}}, "ground_state": {"method": "r²SCAN", "program": "our DFT code", "energy_above_hull_meV_per_atom": 86, "magnetic_order": "antiferromagnetic", "kind_of_order_is_decided_in_this_method": false}, "notes_on_the_results": {"notes": ["The remaining notes are on the crystal's structure and ground state.", "The magnetic order is undecided, since the lowest states are too close to rank with confidence.", "In its magnetic order, a distortion strains the crystal by up to 0.3%, which is averaged out in the structure that is given."]}, "run_times": {"this_property": ["Our DFT code, r²SCAN single point with Bader charges (8 atoms, 2,000 k-points, spin-polarised): 58 s on 16 vCPUs (AMD EPYC)."]}}